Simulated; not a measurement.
{"formula": "LaCuSb2", "space_group": "P4/nmm", "property": "surface energy and work function", "of": {"face": "(0 0 1)", "terminations": ["2 Sb, with La at 2.61 Å beneath it as cut", "La, with Sb at 1.09 Å beneath it as cut"]}, "method": {"name": "r²SCAN+rVV10 on a slab", "program": "dft", "known_error": "In our r²SCAN tests, work functions were 0.2 eV too low on average and up to 0.7 (37 faces of 16 crystals), and five elements' mean surface energies within 21% of measurement; compounds' are untested."}, "notes": ["The surface stress is rough: in our test on one face of a metal, it went from 0.8 to 1.9 N/m with the mesh and the thickness.", "The cut breaks 21.0 La–Sb (3.40 Å) bonds per nm², for the two new faces together.", "The slab's two sides differ, so its energy and stress are their means, and any pair of numbers is in the order of the terminations.", "The slab is bare and stoichiometric. A learned potential (PET-OMat) chose its cut and starting positions, from which r²SCAN+rVV10 relaxed it, with its middle held. A reconstruction may have been missed, and no other thickness was tried.", "The values leave out spin–orbit coupling."], "values": {"mean_surface_energy_J_per_m2": 1.23, "work_function_eV": [5.4, 2.2], "mean_tensile_surface_stress_averaged_over_directions_N_per_m": -0.6, "outer_atoms_move_out_from_slab_middle_A": [{"Sb": 0.0}, {"La": -0.4}]}, "structure": {"origin_choice": 2, "cell": {"a": 4.361, "c": 10.405}, "sites": [["La", "2c", 0.25, 0.25, 0.2496], ["Cu", "2a", 0.75, 0.25, 0], ["Sb", "2b", 0.75, 0.25, 0.5], ["Sb", "2c", 0.25, 0.25, 0.8554]], "relaxed_in": "r²SCAN+rVV10", "starting_structure": "a calculated one from the Materials Project", "slab": {"atoms": 8, "thickness_A": 10.4, "surface_cell": {"a": 4.36, "b": 4.36, "gamma": 90.0}}}, "ground_state": {"method": "r²SCAN+rVV10", "program": "dft", "energy_above_hull_meV_per_atom": 0, "magnetic_order": "none"}, "notes_on_the_results": {"notes": ["Another cut of this face gives 1.06 J/m²."]}, "run_times": {"this_property": ["The learned potential PET-OMat, first guess at the structure, which DFT may not use (8 atoms): 12 s on 4 vCPUs (AMD EPYC).", "The learned potential PET-OMat, screening and relaxations of candidate slabs, 3 runs (at most 112 atoms): from 20 s (1 face) to 2.7 min (12 faces) on 16 vCPUs, summing to 3.4 min.", "r²SCAN+rVV10 relaxation in a fixed cell, 4 runs (cell with vacuum): from 20 s (8 atoms, 81 k-points, 4 steps) to 63 s (24 atoms, 36 k-points, 7 steps) on 16 vCPUs (AMD EPYC), summing to 2.8 min.", "r²SCAN+rVV10 single point, 7 runs: from 11 s (8 atoms, 1,183 k-points) to 50 s (24 atoms, 65 k-points, cell with vacuum) on 16 vCPUs (AMD EPYC), summing to 3.4 min.", "r²SCAN+rVV10 single point (8 atoms, 169 k-points, cell with vacuum): 24 s on 4 vCPUs (AMD EPYC).", "r²SCAN+rVV10 single point with band energies (16 atoms, 91 k-points, bands at 26 k-points, cell with vacuum): 42 s on 16 vCPUs (AMD EPYC).", "Together these used 2.8 vCPU-hours.", "These runs were for 4 cuts of its faces together."]}}